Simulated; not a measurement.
{"formula": "Ga2(SeO4)3", "space_group": "R-3", "property": "relaxed structure and formation energy", "method": {"name": "r²SCAN", "program": "dft", "known_error": "On oxides and halides in our tests, it missed measured formation enthalpies by 0.07 eV per atom and volumes by 1% on average. Its competing phases and elements may have used any of our builds. Put on one zero, their energies agreed within 0.13 meV per atom in nine of ten, but about one magnetic run in fifty ended in another state."}, "notes": ["A learned potential took the relaxation's first steps, and DFT finished it. No distortion of lower symmetry was looked for, except any that an order of spins or orbitals brings, so the crystal may be unstable against one.", "The hull is built from a list of measured and predicted phases of these elements, in the same method. Most of those were relaxed by a learned potential and then loosely by DFT, which in a few left the potential's cell as it was.", "A label such as Ga1 counts that element's sites, in the structure's order.", "The formation energy is relative to α-Ga, trigonal Se and O₂ molecules.", "The gap in r²SCAN is typically 20 to 30% too narrow, by our tests."], "values": {"formation_energy_eV_per_atom": -1.039, "energy_above_hull_meV_per_atom": 0, "cohesive_energy_eV_per_atom": 3.82, "band_gap_eV": 3.63, "gap_is_direct": false, "least_direct_gap_eV": 3.64, "density_g_per_cm3": 4.08, "volume_Å3_per_atom": 13.61, "magnetic_order": "none", "dimensions_of_bonding": 3, "is_polar": false, "nearest_neighbours_Å": {"Se–O": 1.63, "Ga–O": 1.96}, "neighbours": {"Ga1 and Ga2": "6 O at 1.96 to 1.97 Å [GaO₆ octahedron, angles 82 to 100°]", "Se": "4 O (1 at 1.63, 2 at 1.64 and 1 at 1.65 Å) [SeO₄ tetrahedron, angles 105 to 113°]", "O1, O2, O3 and O4": "1 Se at 1.63 to 1.65 Å and 1 Ga at 1.96 to 1.97 Å (Se–O–Ga 132 to 148°)"}, "lowest_mixture_of_other_formulas": [{"formula": "Ga2(SeO3)3", "space_group": "P6_3/m", "share_of_atoms": 0.824, "formation_energy_eV_per_atom": -1.233, "structure_is_by_analogy": true}, {"formula": "O2", "space_group": "C2/m", "share_of_atoms": 0.176, "formation_energy_eV_per_atom": -0.028, "structure_is_from": "the Materials Project"}], "energy_above_that_mixture_meV_per_atom": -18}, "measured": ["Measured: density 4.13 g/cm³ (rhombohedral, powder, X-ray density).", "Measured on Ga2(SeO4)3 (phase not stated): formation enthalpy -472.8 kcal/mol, or -1.206 eV/atom (298 K).", "Measured on Ga2(SeO4)3 (phase not stated): formation enthalpy -472.8 kcal/mol (298 K).", "Measured on Ga2(SeO4)3 (phase not stated): formation enthalpy -1908.4 kJ/mol (single crystal, 298 K, solution calorimetry)."], "structure": {"cell": {"a": 8.386, "c": 22.788}, "sites": [["Ga", "6c", 0, 0, 0.1428], ["Ga", "6c", 0, 0, 0.3496], ["Se", "18f", 0.0022, 0.2894, 0.7489], ["O", "18f", 0.0151, 0.8088, 0.1874], ["O", "18f", 0.045, 0.1994, 0.0879], ["O", "18f", 0.0965, 0.221, 0.3985], ["O", "18f", 0.0994, 0.2216, 0.6995]], "relaxed_in": "r²SCAN", "before_relaxation": {"source": "a calculated one from the Materials Cloud three-dimensional crystals database, as copied in the data set Massive Atomic Diversity", "space_group": "R-3", "cell": {"a": 8.386, "c": 22.85}, "sites": [["Ga", "6c", 0, 0, 0.1432], ["Ga", "6c", 0, 0, 0.3489], ["Se", "18f", 0.0021, 0.2898, 0.749], ["O", "18f", 0.017, 0.8074, 0.1865], ["O", "18f", 0.0481, 0.1997, 0.0874], ["O", "18f", 0.0991, 0.2212, 0.3981], ["O", "18f", 0.1035, 0.2228, 0.7]]}}, "notes_on_the_results": {"notes": ["Through its 6 O, each Ga shares corners with 6 Se. Through its 4 O, Se shares corners with 4 Ga.", "Another structure of this formula, one built by analogy with a form of In₂Se₃O₁₂, in space group P2_1/c, lies 2 meV per atom above the crystal, which counts as a tie, and its volume is about 5% smaller.", "The relaxed crystal is itself among the listed phases, one built by analogy with a form of Al₂Se₃O₁₂.", "No moments survive from a start with parallel spins.", "The band gap is indirect, from a point near k = (0.09, −0.06, 0.61) to Γ. At their nearest, the two edges' k-points lie 0.18 Å⁻¹ apart. The least direct gap lies at Γ. Here k is in the reciprocal axes of the conventional cell."]}, "run_times": {"relaxation_and_ground_state": ["The learned potential PET-MAD, first guess at the structure, which DFT may not use (34 atoms): 16 s on 4 vCPUs (Intel Xeon).", "r²SCAN single point, 2 runs (34 atoms): 7 s (25 k-points, spin-polarised) and 9 s (98 k-points) on 16 vCPUs (AMD EPYC).", "r²SCAN relaxation (34 atoms, 25 k-points, 5 steps): 11 s on 16 vCPUs (AMD EPYC).", "r²SCAN single point with band energies, 3 runs (34 atoms, 25 k-points): from 7 s (bands at 15 k-points) to 15 s (bands at 44 k-points) on 16 vCPUs (AMD EPYC), summing to 30 s.", "Together these used 16 vCPU-minutes."]}}